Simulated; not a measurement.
{"series": "Exchange of H in SiHZ3 with NH3, in the gas", "what_changes": "the ligand Z, which stays", "about": "These values are gathered from the members' own records, and the series may have further members that aren't given here. A pair of members is compared in the methods that have both. The methods disagree on it if two put it in opposite orders, each by more than any stated margin, and it's otherwise too close to tell if one is within that margin. Signs are counted likewise. A percentage is null where the mean size is within the margin. Agreement between methods doesn't show that they're right.", "quantities": [{"quantity": "the reaction's enthalpy at 298 K, in kJ/mol", "methods_and_checks": ["Single points, in Gaussian bases, on PBE0-D3(BJ) structures, with shared vibrational and spin–orbit terms. CCSD(T) is in a triple-zeta basis, with MP2's correction to quadruple zeta. A member may never have been made. The check that follows covers only the members that are marked as within it. On 30 measured exchange enthalpies (nearly all the mean, per ligand, of replacing all of a centre's halides, methyls or hydrides with HF or water), ωB97M-V is off by a mean of 5 kJ/mol (11%), and passes the marks that were set beforehand."], "members": [{"member": "SiH4 (Z = H)", "note": "It's within the check.", "ωB97M-V": -30.1, "PBE0-D3(BJ)": -25.5, "r²SCAN-D4": -31.5, "ωB97M(2)": -29.1, "CCSD(T)": -30.4}, {"member": "SiHMe3 (Z = Me)", "note": "It's within the check.", "ωB97M-V": -45.7, "PBE0-D3(BJ)": -39.8, "r²SCAN-D4": -47.1, "ωB97M(2)": -44.3, "CCSD(T)": -46.0}, {"member": "SiHCl3 (Z = Cl)", "note": "It's within the check.", "ωB97M-V": -60.1, "PBE0-D3(BJ)": -54.8, "r²SCAN-D4": -62.3, "ωB97M(2)": -58.8, "CCSD(T)": -59.1}, {"member": "SiH(NMe2)3 (Z = NMe2, dimethylamido)", "note": "It's within the check.", "ωB97M-V": -56.1, "PBE0-D3(BJ)": -50.0, "r²SCAN-D4": -57.5, "ωB97M(2)": -53.7, "CCSD(T)": -55.7}], "agreement": {"margin": 4.0, "all methods": {"on_each_member's_sign": {"agree": 4, "disagree": 0}, "on_each_pair's_order": {"agree": 5, "disagree": 0, "too_close_to_tell": 1}}, "PBE0-D3(BJ) against ωB97M-V": {"on_each_member's_sign": {"agree": 4, "disagree": 0}, "on_each_pair's_order": {"agree": 5, "disagree": 0, "too_close_to_tell": 1}, "mean_difference": 5.48, "mean_absolute_difference_as_percent_of_the_mean_size": 11.4, "mean_absolute_difference_in_changes_between_members_as_percent_of_their_mean_size": 5.1}, "r²SCAN-D4 against ωB97M-V": {"on_each_member's_sign": {"agree": 4, "disagree": 0}, "on_each_pair's_order": {"agree": 5, "disagree": 0, "too_close_to_tell": 1}, "mean_difference": -1.6, "mean_absolute_difference_as_percent_of_the_mean_size": 3.3, "mean_absolute_difference_in_changes_between_members_as_percent_of_their_mean_size": 2.4}, "ωB97M(2) against ωB97M-V": {"on_each_member's_sign": {"agree": 4, "disagree": 0}, "on_each_pair's_order": {"agree": 5, "disagree": 0, "too_close_to_tell": 1}, "mean_difference": 1.53, "mean_absolute_difference_as_percent_of_the_mean_size": 3.2, "mean_absolute_difference_in_changes_between_members_as_percent_of_their_mean_size": 4.3}, "CCSD(T) against ωB97M-V": {"on_each_member's_sign": {"agree": 4, "disagree": 0}, "on_each_pair's_order": {"agree": 5, "disagree": 0, "too_close_to_tell": 1}, "mean_difference": 0.2, "mean_absolute_difference_as_percent_of_the_mean_size": 1.0, "mean_absolute_difference_in_changes_between_members_as_percent_of_their_mean_size": 4.6}}}, {"quantity": "the saddle point's enthalpy over the separate reactants at 298 K, in kJ/mol", "methods_and_checks": ["Single points, in Gaussian bases, on PBE0-D3(BJ) structures, with shared vibrational and spin–orbit terms. CCSD(T) is in a triple-zeta basis, with MP2's correction to quadruple zeta. A member may never have been made. The check that follows covers only the members that are marked as within it. A check on 9 measured activation energies (of β-hydride elimination from alkyls of B, Al and Ga, and of the decay of SiH4, Si2H6 and GeH4) missed its marks, as only 5 gave a saddle in PBE0. With ωB97M-V added for such saddles, 9 of the same cases give one, and ωB97M-V is off by a mean of 10 kJ/mol (6.3%), and most on Si2H6, whose saddle lies under its products. Its changes between like molecules are 83% off, and too few are clear for a verdict. Any complex of the two reactants isn't calculated here. Where a Lewis acid meets a base such as NH3 or H2O, the barrier from their complex can be higher by 100 kJ/mol or more."], "members": [{"member": "SiH4 (Z = H)", "ωB97M-V": 171.7, "PBE0-D3(BJ)": 156.2, "r²SCAN-D4": 155.8, "ωB97M(2)": 179.0, "CCSD(T)": 181.3}, {"member": "SiHMe3 (Z = Me)", "ωB97M-V": 172.9, "PBE0-D3(BJ)": 161.1, "r²SCAN-D4": 160.7, "ωB97M(2)": 180.2, "CCSD(T)": 181.9}, {"member": "SiHCl3 (Z = Cl)", "ωB97M-V": 154.3, "PBE0-D3(BJ)": 138.6, "r²SCAN-D4": 137.1, "ωB97M(2)": 160.8, "CCSD(T)": 163.6}, {"member": "SiH(NMe2)3 (Z = NMe2, dimethylamido)", "ωB97M-V": 165.9, "PBE0-D3(BJ)": 153.2, "r²SCAN-D4": 151.5, "ωB97M(2)": 171.7, "CCSD(T)": 173.1}], "agreement": {"margin": 4.0, "all methods": {"on_each_member's_sign": {"agree": 4, "disagree": 0}, "on_each_pair's_order": {"agree": 4, "disagree": 0, "too_close_to_tell": 2}}, "PBE0-D3(BJ) against ωB97M-V": {"on_each_member's_sign": {"agree": 4, "disagree": 0}, "on_each_pair's_order": {"agree": 4, "disagree": 0, "too_close_to_tell": 2}, "mean_difference": -13.9, "mean_absolute_difference_as_percent_of_the_mean_size": 8.4, "mean_absolute_difference_in_changes_between_members_as_percent_of_their_mean_size": 23.5}, "r²SCAN-D4 against ωB97M-V": {"on_each_member's_sign": {"agree": 4, "disagree": 0}, "on_each_pair's_order": {"agree": 5, "disagree": 0, "too_close_to_tell": 1}, "mean_difference": -14.9, "mean_absolute_difference_as_percent_of_the_mean_size": 9.0, "mean_absolute_difference_in_changes_between_members_as_percent_of_their_mean_size": 26.8}, "ωB97M(2) against ωB97M-V": {"on_each_member's_sign": {"agree": 4, "disagree": 0}, "on_each_pair's_order": {"agree": 5, "disagree": 0, "too_close_to_tell": 1}, "mean_difference": 6.72, "mean_absolute_difference_as_percent_of_the_mean_size": 4.0, "mean_absolute_difference_in_changes_between_members_as_percent_of_their_mean_size": 8.6}, "CCSD(T) against ωB97M-V": {"on_each_member's_sign": {"agree": 4, "disagree": 0}, "on_each_pair's_order": {"agree": 5, "disagree": 0, "too_close_to_tell": 1}, "mean_difference": 8.77, "mean_absolute_difference_as_percent_of_the_mean_size": 5.3, "mean_absolute_difference_in_changes_between_members_as_percent_of_their_mean_size": 12.2}}}]}